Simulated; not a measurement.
{"material": "amorphous SiO₂/largely crystalline HfO₂ with an oxide layer of 50% Al and 50% Ta", "family": "dipole layers between amorphous silica and largely crystalline hafnia", "design": {"dopant": "Ta", "codopant": "Al", "share": 50}, "added_cations_1e14_per_cm2": {"Al": 3.63, "Ta": 3.63}, "method": "Learned potentials made this structure. NEP89 quenched the two films, and PET-MAD relaxed them, and then, with every mass set to 25 u, melted the middle of the stack at 5000 K, held it at 3200 K for 4.5 ps, cooled it to 1400 K in 9 ps and then to 100 K, and relaxed it. r²SCAN at 500 eV (PAW, Γ point, dipole correction) then relaxed it for up to 12 steps, towards 0.12 eV/Å. Atoms tagged 0 stayed where the potentials put them, and those tagged 2 moved as one body. The undoped stacks' and crystalline oxides' values were calculated beforehand in the DFT code, with the same PAW files. A threshold shift is the vacuum step of a blank, which is the same stack with a layer of HfO₂, less this stack's.", "check_against_measurements": "This method missed its check: for six elements, differences between mean shifts were 0.32 V off, where 0.25 was allowed and predicting no change gives 0.44. That supports a large change's direction, and not its size. The other quantities are unchecked. Measured with Al alone, in other stacks: +40 mV for each 10¹⁴/cm² (Suarez-Segovia et al., IEEE Electron Device Letters), and +0.12 V for 0.56 nm of its oxide (Zheng et al., IEEE Transactions on Electron Devices, 2022).", "limits": "There is no silicon channel, gate metal or fixed charge, and the layer was put at the interface by hand. The potentials have no explicit long-range electrostatics. PET-MAD's energies favour large dipoles more than r²SCAN's do, so it probably exaggerates differences between layers. The slab's free faces can set its gap. The melt's height is fixed by an assumed volume for each oxide, which the added thickness mostly repeats.", "note": "This is one small glass. Its step scatters from glass to glass by 0.6 to 1.2 V, depending on the layer, so only the mean of many is a prediction. A state's shares are as the DFT code divides it among the atoms, and another division would give other shares.", "zero_of_the_shifts": "The blank only adds HfO₂ to HfO₂, which should shift nothing, yet its vacuum step lies 0.26 ± 0.05 V from that of the stack with no layer, for an unknown cause. So the zero of these shifts is unsure by about that much, and those from the blank were mostly more negative than the measured ones.", "threshold_shift_of_all_cells_V": {"mean": 0.101, "standard_error": 0.066, "cells": 125, "mean_from_the_stack_with_no_layer": 0.368}, "r2SCAN": {"vacuum_step_hafnia_less_silica_eV": -1.324, "slab_gap_eV": 4.245, "highest_filled_state_shares": {"O": 0.94, "Si": 0.0, "Hf": 0.06, "Ta": 0.0, "Al": 0.0}, "lowest_empty_state_shares": {"O": 0.34, "Si": 0.01, "Hf": 0.02, "Ta": 0.59, "Al": 0.04}, "threshold_shift_V": 0.233, "largest_force_left_eV_per_angstrom": 0.107, "dopants": {"Al": {"effective_coordination_number": 4.4, "oxygen_bond_angstrom": 1.801, "share_of_its_oxygens_on_Si": 0.24, "share_of_its_oxygens_on_Hf": 0.59}, "Ta": {"effective_coordination_number": 4.61, "oxygen_bond_angstrom": 1.912, "share_of_its_oxygens_on_Si": 0.17, "share_of_its_oxygens_on_Hf": 0.5}}, "Si_O_Si_bridges": 44, "oxygens_on_one_Si": 8, "O_O_bonds": 0}, "structure_from_the_learned_potentials": {"cell_angstrom": [10.5, 10.5, 29.0], "elements": "O O O Si O O Si Si O O O O O O Si O O Si Si O O O Si O O Si Si Si Si O O O Si Si O O O O O O O O O Si O Si O O O O O O Si Si Si O Si O Si O Si O O Si O Si Si O O O O O O O Hf Hf O O O Hf O O O Hf O Hf Hf O O O O Hf O Hf O O Hf O Hf O Hf O O Hf O Hf O O O O O O Hf O O O O Hf Hf Hf O O O O O Hf O Hf O O O Hf Hf Hf O O Hf O Hf O O O O O Ta O Al Ta Ta O Al O O O O O O O O O O Al O O O Al Ta O", "tags": "010101000100110001111001111100000010100001110011001100111000000011110011212111122111122221111111211112222122122221112211222111121211211221221121111111111111111111111111", "positions_angstrom": [[1.491, 1.993, 8.71], [2.868, 3.771, 10.469], [9.067, 2.102, 5.204], [6.998, 8.496, 9.804], [9.126, 8.83, 7.362], [4.411, 5.86, 11.238], [10.117, 4.784, 8.086], [3.852, 3.66, 6.373], [1.049, 8.034, 7.429], [5.882, 8.564, 8.668], [8.272, 7.332, 5.362], [5.706, 0.946, 7.931], [7.4, 2.064, 9.761], [0.102, 10.232, 8.753], [5.2, 6.271, 6.988], [8.322, 10.027, 5.167], [3.523, 3.583, 7.933], [0.608, 0.96, 9.648], [3.292, 4.744, 11.722], [9.186, 6.347, 11.767], [6.677, 5.766, 12.434], [2.605, 4.09, 5.461], [10.39, 8.672, 8.365], [1.789, 10.038, 16.143], [4.729, 7.564, 13.208], [8.499, 2.36, 10.944], [5.535, 6.785, 11.961], [8.208, 5.206, 12.418], [1.323, 4.971, 5.836], [8.034, 4.657, 5.558], [4.728, 7.453, 5.982], [4.507, 6.543, 8.435], [7.152, 0.854, 8.682], [3.943, 8.838, 6.278], [3.668, 8.912, 10.242], [4.949, 4.838, 6.284], [9.957, 5.149, 9.644], [9.481, 3.463, 7.382], [6.614, 1.457, 5.486], [8.233, 0.871, 7.463], [0.058, 4.29, 5.096], [7.517, 10.041, 9.677], [3.828, 3.888, 13.006], [4.358, 8.124, 8.969], [1.112, 4.947, 7.464], [1.286, 8.006, 5.816], [9.936, 1.856, 10.346], [1.579, 0.23, 10.736], [4.82, 10.1, 5.851], [6.773, 6.34, 7.249], [8.312, 3.915, 11.415], [10.434, 7.784, 9.728], [9.26, 3.594, 5.765], [5.319, 1.043, 6.341], [2.94, 2.676, 9.222], [2.106, 8.045, 13.821], [3.19, 10.466, 10.738], [9.29, 6.03, 7.447], [9.034, 8.709, 5.738], [0.013, 8.662, 5.088], [8.076, 6.075, 6.365], [2.578, 8.879, 5.428], [1.52, 6.485, 5.339], [8.101, 0.973, 5.841], [8.025, 7.265, 9.629], [1.828, 6.391, 13.743], [9.413, 6.614, 10.193], [8.572, 4.869, 13.949], [3.565, 8.89, 7.857], [4.25, 2.17, 5.945], [7.402, 0.257, 14.691], [8.304, 1.602, 12.372], [6.915, 5.328, 23.206], [2.891, 5.766, 17.903], [4.203, 5.565, 23.305], [4.168, 10.065, 19.342], [3.737, 1.571, 14.877], [3.915, 0.788, 17.526], [0.302, 6.525, 14.263], [4.32, 1.662, 23.345], [8.227, 0.213, 23.348], [7.58, 2.486, 17.761], [7.348, 4.118, 20.015], [9.036, 5.317, 19.639], [5.953, 0.476, 19.811], [6.985, 7.255, 22.519], [1.421, 3.521, 21.736], [5.282, 7.278, 23.738], [0.001, 3.445, 23.325], [9.597, 0.963, 17.937], [7.838, 9.473, 18.647], [1.068, 0.106, 18.197], [3.05, 3.572, 16.422], [9.43, 8.66, 19.566], [8.28, 1.248, 20.887], [2.663, 6.708, 20.338], [9.578, 9.035, 23.14], [8.983, 7.586, 15.888], [3.988, 5.353, 19.552], [9.974, 3.688, 18.929], [7.751, 0.955, 18.982], [8.044, 8.013, 23.912], [8.33, 6.138, 21.374], [9.193, 5.065, 22.899], [5.71, 1.912, 21.912], [3.026, 2.574, 18.326], [2.734, 2.072, 22.263], [4.914, 5.352, 21.491], [5.879, 6.679, 16.188], [2.349, 4.978, 22.742], [2.998, 10.454, 23.505], [8.502, 8.969, 21.43], [6.405, 3.834, 21.757], [2.723, 5.586, 14.841], [3.407, 9.582, 21.177], [2.509, 3.841, 19.927], [10.276, 6.725, 23.385], [4.193, 8.892, 22.975], [9.438, 5.661, 15.588], [6.653, 7.714, 17.913], [4.65, 3.612, 23.82], [5.511, 10.473, 23.465], [8.038, 3.252, 22.804], [5.552, 4.005, 16.058], [0.136, 7.001, 19.873], [1.663, 7.32, 18.553], [2.507, 0.99, 19.606], [9.405, 1.757, 22.682], [0.959, 6.647, 16.725], [0.226, 0.307, 23.292], [4.231, 9.369, 14.963], [6.467, 4.199, 17.753], [6.847, 0.072, 21.839], [0.523, 8.463, 15.584], [8.945, 2.551, 15.476], [2.896, 7.305, 23.201], [1.707, 0.176, 21.772], [2.057, 5.685, 12.289], [1.313, 6.782, 21.994], [5.818, 8.726, 21.572], [0.372, 1.85, 21.286], [10.491, 4.985, 21.288], [0.855, 8.751, 22.108], [8.289, 7.017, 18.878], [9.801, 2.835, 17.27], [3.713, 1.317, 9.884], [3.528, 8.96, 13.342], [5.749, 8.049, 14.996], [4.277, 3.32, 14.809], [5.773, 5.918, 18.691], [8.224, 9.153, 15.099], [7.231, 8.159, 13.942], [6.734, 9.054, 16.294], [0.358, 4.26, 16.271], [0.094, 8.789, 17.753], [3.612, 10.308, 12.289], [5.087, 8.489, 18.665], [2.536, 9.061, 18.512], [6.146, 8.033, 11.13], [6.055, 2.692, 14.046], [8.406, 4.902, 17.247], [2.019, 5.104, 16.414], [0.332, 10.042, 20.016], [9.831, 9.703, 14.767], [4.796, 3.51, 18.806], [3.418, 0.194, 15.917], [7.73, 1.927, 14.164], [1.173, 2.104, 17.519]]}, "structure_after_r2SCAN": {"cell_angstrom": [10.5, 10.5, 29.0], "elements": "O O O Si O O Si Si O O O O O O Si O O Si Si O O O Si O O Si Si Si Si O O O Si Si O O O O O O O O O Si O Si O O O O O O Si Si Si O Si O Si O Si O O Si O Si Si O O O O O O O Hf Hf O O O Hf O O O Hf O Hf Hf O O O O Hf O Hf O O Hf O Hf O Hf O O Hf O Hf O O O O O O Hf O O O O Hf Hf Hf O O O O O Hf O Hf O O O Hf Hf Hf O O Hf O Hf O O O O O Ta O Al Ta Ta O Al O O O O O O O O O O Al O O O Al Ta O", "tags": "010101000100110001111001111100000010100001110011001100111000000011110011212111122111122221111111211112222122122221112211222111121211211221221121111111111111111111111111", "positions_angstrom": [[1.491, 1.993, 8.71], [2.895, 3.689, 10.435], [9.067, 2.102, 5.204], [7.019, 8.482, 9.746], [9.126, 8.83, 7.362], [4.516, 5.738, 11.102], [10.117, 4.784, 8.086], [3.852, 3.66, 6.373], [1.049, 8.034, 7.429], [5.898, 8.569, 8.612], [8.272, 7.332, 5.362], [5.706, 0.946, 7.931], [7.407, 2.07, 9.741], [0.109, 10.229, 8.735], [5.2, 6.271, 6.988], [8.322, 10.027, 5.167], [3.523, 3.583, 7.933], [0.63, 0.945, 9.63], [3.396, 4.659, 11.633], [9.212, 6.327, 11.748], [6.732, 5.681, 12.381], [2.605, 4.09, 5.461], [10.39, 8.672, 8.365], [1.964, 9.907, 15.957], [4.792, 7.441, 13.079], [8.542, 2.323, 10.893], [5.602, 6.678, 11.847], [8.272, 5.157, 12.393], [1.323, 4.971, 5.836], [8.034, 4.657, 5.558], [4.728, 7.453, 5.982], [4.507, 6.543, 8.435], [7.152, 0.854, 8.682], [3.943, 8.838, 6.278], [3.68, 8.868, 10.235], [4.949, 4.838, 6.284], [9.968, 5.148, 9.638], [9.481, 3.463, 7.382], [6.614, 1.457, 5.486], [8.233, 0.871, 7.463], [0.058, 4.29, 5.096], [7.512, 10.038, 9.666], [3.97, 3.802, 12.891], [4.378, 8.118, 8.951], [1.112, 4.947, 7.464], [1.286, 8.006, 5.816], [9.972, 1.878, 10.271], [1.596, 0.212, 10.719], [4.82, 10.1, 5.851], [6.773, 6.34, 7.249], [8.378, 3.853, 11.417], [10.453, 7.792, 9.733], [9.26, 3.594, 5.765], [5.319, 1.043, 6.341], [2.956, 2.628, 9.187], [2.218, 7.956, 13.693], [3.205, 10.434, 10.711], [9.29, 6.03, 7.447], [9.034, 8.709, 5.738], [0.013, 8.662, 5.088], [8.076, 6.075, 6.365], [2.578, 8.879, 5.428], [1.52, 6.485, 5.339], [8.101, 0.973, 5.841], [8.06, 7.262, 9.586], [1.955, 6.308, 13.616], [9.435, 6.616, 10.181], [8.656, 4.815, 13.911], [3.565, 8.89, 7.857], [4.25, 2.17, 5.945], [7.583, 0.107, 14.588], [8.415, 1.446, 12.25], [7.16, 5.066, 22.98], [3.114, 5.609, 17.688], [4.448, 5.303, 23.08], [4.419, 9.838, 19.114], [3.892, 1.416, 14.698], [4.17, 0.606, 17.329], [0.425, 6.408, 14.115], [4.564, 1.4, 23.12], [8.472, -0.049, 23.122], [7.806, 2.246, 17.521], [7.583, 3.863, 19.792], [9.277, 5.094, 19.417], [6.212, 0.221, 19.585], [7.229, 6.993, 22.294], [1.666, 3.259, 21.511], [5.526, 7.016, 23.513], [0.246, 3.183, 23.099], [9.848, 0.749, 17.73], [8.095, 9.258, 18.397], [1.305, -0.085, 18.02], [3.257, 3.427, 16.245], [9.654, 8.428, 19.344], [8.536, 0.987, 20.66], [2.904, 6.514, 20.117], [9.822, 8.773, 22.915], [9.109, 7.448, 15.789], [4.23, 5.165, 19.332], [10.194, 3.436, 18.724], [7.996, 0.732, 18.756], [8.288, 7.751, 23.687], [8.575, 5.876, 21.149], [9.438, 4.803, 22.674], [5.955, 1.65, 21.687], [3.263, 2.376, 18.136], [2.978, 1.809, 22.038], [5.158, 5.09, 21.265], [6.082, 6.481, 15.967], [2.594, 4.715, 22.517], [3.243, 10.192, 23.279], [8.747, 8.706, 21.205], [6.65, 3.571, 21.532], [2.876, 5.525, 14.692], [3.66, 9.347, 20.944], [2.732, 3.644, 19.699], [10.521, 6.463, 23.16], [4.437, 8.63, 22.749], [9.637, 5.532, 15.506], [6.896, 7.493, 17.685], [4.895, 3.35, 23.594], [5.756, 10.21, 23.24], [8.283, 2.99, 22.578], [5.762, 3.789, 15.908], [0.358, 6.756, 19.645], [1.893, 7.134, 18.354], [2.751, 0.782, 19.394], [9.649, 1.495, 22.456], [1.097, 6.45, 16.56], [0.47, 0.045, 23.067], [4.388, 9.224, 14.83], [6.7, 3.954, 17.591], [7.092, -0.19, 21.614], [0.681, 8.336, 15.429], [9.172, 2.41, 15.274], [3.141, 7.043, 22.975], [1.951, -0.087, 21.546], [2.169, 5.611, 12.166], [1.558, 6.52, 21.768], [6.063, 8.464, 21.346], [0.615, 1.594, 21.059], [10.737, 4.729, 21.059], [1.1, 8.489, 21.883], [8.501, 6.806, 18.703], [10.062, 2.62, 17.06], [3.729, 1.258, 9.825], [3.645, 8.868, 13.231], [5.9, 7.887, 14.827], [4.474, 3.147, 14.649], [6.008, 5.7, 18.474], [8.375, 8.981, 14.929], [7.369, 8.045, 13.753], [6.866, 8.896, 16.12], [0.583, 4.071, 16.083], [0.326, 8.6, 17.562], [3.656, 10.274, 12.25], [5.339, 8.259, 18.458], [2.79, 8.863, 18.254], [6.158, 7.962, 11.038], [6.221, 2.525, 13.868], [8.633, 4.725, 17.138], [2.214, 4.943, 16.234], [0.597, 9.782, 19.819], [9.984, 9.508, 14.553], [5.027, 3.305, 18.634], [3.601, 0.047, 15.749], [7.897, 1.766, 14.04], [1.426, 1.899, 17.305]]}, "run_times": ["melt and quench of 2 cells with the learned potential PET-MAD, 64 runs (168 atoms): 2,241 to 5,120 s each on 4 vCPUs (AMD EPYC, Intel Xeon).", "r²SCAN relaxation, 128 runs (168 atoms): 85 to 1,260 s each on 16 vCPUs (AMD EPYC, Intel Xeon).", "HSE06 single point, 3 runs (168 atoms): 426 to 1,190 s each on 16 vCPUs (AMD EPYC, Intel Xeon)."]}